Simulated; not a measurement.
{"formula": "CrFe5Ir6", "space_group": "Immm", "property": "Mössbauer parameters", "of": {"nucleus": "193Ir"}, "method": {"name": "r²SCAN", "program": "dft", "known_error": "These runs use the DFT code's usual PAW data, as the ground state did."}, "notes": ["The hyperfine field rests on the calculated magnetic order, leaves out its orbital and dipolar parts, which can be as large, and isn't given as a value. It has hardly been tested at this nucleus, and may be several times off.", "Spin–orbit coupling is left out, which can move the gradients at and beside Ir. In our tests it moved some heavy elements' by next to nothing, and Bi's in Bi₂Se₃ by over half.", "The gradients are those of the magnetic state, whose order, uneven filling of the orbitals or slight distortion can give a site a gradient or an asymmetry that the structure's symmetry forbids.", "The remaining notes are on the crystal's structure and ground state.", "r²SCAN puts the magnetic metals Cr, Fe and Co too low in energy beside many of their compounds, so one that has been made can seem unstable, most of all where that element is among its competing phases.", "r²SCAN can give a metal moments that are too large, or that the real one lacks, and can choose the wrong order."], "caution": "The crystal's structure or ground state is in some doubt; see the notes after the results.", "values": {"sites": {"Ir1": {"isomer_shift_mm_per_s": 0.61, "quadrupole_splitting_mm_per_s": 2.17, "Vzz_1e21_V_per_m2": 14.0, "asymmetry": 0.11, "Vzz_axis": "along b", "contact_hyperfine_field_T": null}, "Ir2": {"isomer_shift_mm_per_s": 0.52, "quadrupole_splitting_mm_per_s": 2.09, "Vzz_1e21_V_per_m2": 13.5, "asymmetry": 0.18, "Vzz_axis": "along b", "contact_hyperfine_field_T": null}}, "mean_isomer_shift_mm_per_s": 0.55}, "structure": {"cell": {"a": 3.953, "b": 6.877, "c": 11.83}, "sites": [["Cr", "2a", 0, 0, 0], ["Fe", "2d", 0.5, 0, 0.5], ["Fe", "4i", 0, 0, 0.33], ["Fe", "4j", 0.5, 0, 0.1618], ["Ir", "4h", 0, 0.2462, 0.5], ["Ir", "8l", 0, 0.253, 0.167]], "relaxed_in": "r²SCAN", "starting_structure": "a calculated one from the Alexandria database"}, "ground_state": {"method": "r²SCAN", "program": "dft", "energy_above_hull_meV_per_atom": 28, "magnetic_order": "antiferromagnetic"}, "notes_on_the_results": {"notes": ["The parameters are for atoms at rest. Velocities are for the γ ray of 73 keV. The splitting has the sign of eQVzz, for the ground level's tabulated quadrupole moment Q of +751 mb (Stone, IAEA, INDC(NDS)-0833, 2021). A site's number counts its element's sites in the structure's order.", "At Ir1 the calculation gives a contact hyperfine field of zero.", "At Ir2 the calculation gives a contact hyperfine field of size 21.5 T.", "By Löwdin's projections in the DFT code, Ir1's d orbitals hold 8.08 electrons, and dxy + dx²−y² − (dxz + dyz)/2 − dz² is −0.07, with z along the axis of Vzz; Ir2's d orbitals hold 8.10 electrons, and dxy + dx²−y² − (dxz + dyz)/2 − dz² is −0.08, with z along the axis of Vzz. These counts move charge from anions to cations, so they compare only between sites with like neighbours, and to about 0.03 electron. A positive imbalance makes Vzz more positive, but uneven p orbitals, which aren't counted, often outweigh it.", "The isomer shift is against Ir metal, from the density at the nucleus by a straight line that is fitted to the measured shifts of 7 sites. So few sites make the known error itself unsure, and five of them are complex ions, which we calculated in salts of our own choice.", "The remaining notes are on the crystal's structure and ground state.", "In its magnetic order, a distortion shifts atoms by up to 0.06 Å, which is averaged out in the structure that is given."]}, "run_times": {"this_property": ["r²SCAN single point with electric field gradients (24 atoms, 576 k-points, spin-polarised): 3.9 min on 16 vCPUs (Intel Xeon).", "r²SCAN single point with electric field gradients on a coarser k-mesh as a check (24 atoms, 294 k-points, spin-polarised): 4.2 min on 16 vCPUs (Intel Xeon).", "r²SCAN single point (24 atoms, 288 k-points, spin-polarised): 1.7 min on 16 vCPUs (AMD EPYC).", "Together these used 2.6 vCPU-hours."]}}